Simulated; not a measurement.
{"series": "Core levels after adsorption of single atoms on bare W(110)", "what_changes": "the element", "about": "These values are gathered from the members' own records, and the series may have further members that aren't given here. A pair of members is compared in the methods that have both. The methods disagree on it if two put it in opposite orders, each by more than any stated margin, and it's otherwise too close to tell if one is within that margin. Signs are counted likewise. A percentage is null where the mean size is within the margin. Agreement between methods doesn't show that they're right.", "quantities": [{"quantity": "shift from the substrate's own line, of a surface atom that the species has changed, in eV", "methods_and_checks": ["Plane-wave PAW DFT in VASP 6.6.1, as the difference of total energies with and without a core hole, corrected on a surface for the hole's periodic images. Each functional takes the same structure, which r²SCAN+rVV10 in our DFT code relaxed, mostly from a learned potential's proposal. Each element's binding energies are tied to one measured line, so the functionals' agreement on their size shows little, and it's their changes between members that test them. The runs have a frozen core, and on our test molecules r²SCAN's 2p shifts of Al, Si, P and S were on average 6 to 7% larger than all-electron PySCF's, by up to 0.6 eV, and some metals' were off by as large a share or more. A small shift whose initial- and final-state parts nearly cancel can be off by a larger one. A member with unlike atoms of an element gives the sort that its note names. Unless the quantity names an element, that atom can be of another element from one member to the next, as the one that binds comes first. Outside metals each face has its own zero, its vacuum level, so a change of binding energy between faces includes that of their potentials, and spectra wouldn't show it as it stands. Members can differ in their site and coverage, and their own records have the known errors."], "members": [{"member": "H", "note": "4f7/2 of surface W bonded to H and 10 W; its sort is unchecked against measurements", "r²SCAN": -0.16, "RPBE": -0.16, "PBEsol": -0.15}, {"member": "N", "note": "4f7/2 of surface W bonded to 10 W, and to N of the species; its sort is unchecked against measurements", "r²SCAN": 0.02, "RPBE": 0.0, "PBEsol": 0.0}, {"member": "O", "note": "4f7/2 of surface W bonded to 10 W, and to O of the species; its sort is unchecked against measurements", "r²SCAN": 0.11, "RPBE": 0.09, "PBEsol": 0.1}, {"member": "F", "note": "4f7/2 of surface W bonded to 10 W, and to F of the species; its sort is unchecked against measurements", "r²SCAN": 0.03, "RPBE": 0.03, "PBEsol": 0.04}, {"member": "Cl", "note": "4f7/2 of surface W bonded to 10 W, and to Cl of the species; its sort is unchecked against measurements", "r²SCAN": -0.14, "RPBE": -0.13, "PBEsol": -0.12}], "agreement": {"margin": 0.1, "all methods": {"on_each_member's_sign": {"agree": 2, "disagree": 0, "too_close_to_tell": 3}, "on_each_pair's_order": {"agree": 6, "disagree": 0, "too_close_to_tell": 4}}, "RPBE against r²SCAN": {"on_each_member's_sign": {"agree": 2, "disagree": 0, "too_close_to_tell": 3}, "on_each_pair's_order": {"agree": 6, "disagree": 0, "too_close_to_tell": 4}, "mean_difference": -0.006, "mean_absolute_difference_as_percent_of_the_mean_size": null, "mean_absolute_difference_in_changes_between_members_as_percent_of_their_mean_size": 11.3}, "PBEsol against r²SCAN": {"on_each_member's_sign": {"agree": 2, "disagree": 0, "too_close_to_tell": 3}, "on_each_pair's_order": {"agree": 6, "disagree": 0, "too_close_to_tell": 4}, "mean_difference": 0.002, "mean_absolute_difference_as_percent_of_the_mean_size": null, "mean_absolute_difference_in_changes_between_members_as_percent_of_their_mean_size": 14.1}}}]}